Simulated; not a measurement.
{"formula": "RbBH4", "space_group": "F-43m", "property": "relaxed structure and ground state", "method": {"name": "rev-vdW-DF2", "program": "VASP 6.6.1", "in_general": "The crystal is relaxed with density functional theory in VASP, a plane-wave PAW code, using rev-vdW-DF2, a nonlocal van der Waals functional, with spin. DFT starts from a learned potential's guess (PET-MAD or PET-OMat) where that lies near the starting structure, and from the starting structure too where the guess goes far. A few collinear magnetic orders are tried wherever a moment survives, and the relaxation keeps the starting symmetry unless such an order lowers it. All this is at 0 K, for perfectly ordered crystals, without zero-point energy, spin–orbit coupling or a Hubbard U. VASP gives the energies, forces and stresses, and our own optimiser moves the atoms and the cell, with the stress corrected for the finite cutoff.", "caveats": ["At room temperature it is cubic, with its BH₄ ions oriented at random. This is an ordered cubic model, in which they all have the same orientation."]}, "values": {"volume_Å3_per_atom": 13.63, "density_g_per_cm3": 2.04, "formation_energy_eV_per_atom": -0.406, "band_gap_eV": 5.82, "least_direct_gap_eV": 5.92, "magnetic_order": "none"}, "structure": {"cell": {"a": 6.891}, "sites": [["Rb", "4a", 0, 0, 0], ["B", "4b", 0.5, 0.5, 0.5], ["H", "16e", 0.3967, 0.3967, 0.3967]], "relaxed_in": "rev-vdW-DF2", "starting_structure": "a calculated one from the Materials Project", "before_relaxation": {"space_group": "F-43m", "cell": {"a": 6.906}, "sites": [["Rb", "4a", 0, 0, 0], ["B", "4b", 0.5, 0.5, 0.5], ["H", "16e", 0.3976, 0.3976, 0.3976]]}}, "notes_on_the_results": {"notes": ["Relaxed RbBH₄: space group F-43m, 6 atoms in the primitive cell, 13.63 Å³ per atom, 2.04 g/cm³", "Neighbours: Rb has 12 H at 2.91 Å. B has 4 H at 1.23 Å. H has 1 B at 1.23 Å and 3 Rb at 2.91 Å.", "Formation energy: −0.406 eV per atom, from bcc Rb (space group Im-3m), α-rhombohedral B (space group R-3m) and H₂ molecules.", "Magnetism: no moments survive from a start with parallel spins.", "Band gap (rev-vdW-DF2): 5.82 eV, indirect, from Γ to X. The least direct gap is 5.92 eV, at X."]}, "run_times": {"this_calculation": ["The learned potential PET-MAD, first guess at the structure, which DFT may not use (6 atoms): 17 s on 4 vCPUs (Intel Xeon).", "VASP, rev-vdW-DF2 single point, 2 runs (6 atoms): 17 s (4×4×4 k-mesh, spin-polarised, light settings) and 29 s (6×6×6 k-mesh) on 16 vCPUs.", "The learned potential PET-OMat, finite-difference Hessian to precondition DFT's relaxation (6 atoms): 14 s on 4 vCPUs (Intel Xeon).", "VASP, rev-vdW-DF2 relaxation (6 atoms, 4×4×4 k-mesh, 3 steps): 41 s on 16 vCPUs (Intel Xeon).", "VASP, rev-vdW-DF2 single point with band energies (6 atoms, 5×5×5 k-mesh, bands at 65 k-points): 24 s on 16 vCPUs (Intel Xeon).", "Together these used 32 vCPU-minutes."]}}